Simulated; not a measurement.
{"formula": "Pd3Pt2Au", "space_group": "P4/mmm", "property": "Bader charges", "method": {"name": "r²SCAN, with Bader's analysis of the density", "program": "our DFT code", "known_error": "In our tests on over 100 crystals, our DFT code's and VASP's mean charges of an element differed by 0.01 e in the median, and by about 0.3 e at most, in perchlorates, where our DFT code's match a calculation with all the electrons."}, "notes": ["Sites are numbered by element in the order of the structure's list, and are given only where an element's atoms differ by 0.05 e or more.", "A Bader charge is not an oxidation state: in a salt it's usually smaller, and in an alloy it also counts how the atoms share the space.", "Our own script averages the atoms' charges, and gives any maximum of the density on a bond between two like atoms of a non-metal or metalloid to those atoms.", "Electrons between the atoms, as in an electride, count as an atom's unless the density has a maximum there.", "The values leave out spin–orbit coupling."], "caution": "The crystal's structure or ground state is in some doubt; see the notes after the results.", "values": {"mean_charges_e": {"Pd": 0.12, "Pt": -0.13, "Au": -0.09}, "charges_of_unlike_sites_e": {"Pd1": 0.15, "Pd2": 0.1}, "mean_basin_volumes_Å3": {"Pd": 14.3, "Pt": 16.4, "Au": 17.0}}, "structure": {"cell": {"a": 2.793, "c": 11.875}, "sites": [["Pd", "1a", 0, 0, 0], ["Pd", "2g", 0, 0, 0.3269], ["Pt", "2h", 0.5, 0.5, 0.1629], ["Au", "1d", 0.5, 0.5, 0.5]], "relaxed_in": "r²SCAN", "starting_structure": "a calculated one from the Alexandria database"}, "ground_state": {"method": "r²SCAN", "program": "our DFT code", "energy_above_hull_meV_per_atom": 18, "magnetic_order": "ferromagnetic", "kind_of_order_is_decided_in_this_method": false}, "notes_on_the_results": {"notes": ["The remaining notes are on the crystal's structure and ground state.", "The magnetic order is undecided, since the lowest states are too close to rank with confidence. DFT often gives a metal weak moments that the real one lacks, so this one's may not be real.", "The moments vanish in a run with spin–orbit coupling, so the magnetic order that is given may exist only without it."]}, "run_times": {"this_property": ["Our DFT code, r²SCAN single point with Bader charges (6 atoms, 1,296 k-points, spin-polarised): 97 s on 4 vCPUs (AMD EPYC)."]}}